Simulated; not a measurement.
{"conductor": "NiSi (MnP type)", "space_group": "Pnma (62)", "shape": "a free-standing (010) film", "atoms_in_the_bare_cut's_repeat": "Ni8Si8", "cover_on_the_upper_face": "O", "nominal_thickness_nm_at_r²SCAN's_lattice": 0.67, "series": ["The (010) films of NiSi (MnP type), with O on the upper face", "Covers on the 0.67 nm (010) film of NiSi (MnP type)"], "about": "The ballistic conductance counts the channels that are open along the current, with the atoms at rest. It's the most that this perfect periodic structure could pass, with ideal contacts, and isn't a resistivity: a real line conducts far less once it's longer than a mean free path, and roughness can scatter its surface's states most.", "method": "Plane-wave PAW DFT in VASP, in r²SCAN, PBEsol and RPBE, at 450 eV, with the datasets O, Si and Ni, about 13 Å of vacuum and no dipole correction. The structure is r²SCAN's, and in PBEsol and RPBE it's scaled evenly to that method's own bulk volume, without being relaxed again. The self-consistent run, which gives the work function, has a Gaussian smearing of 0.06 eV, and k-points that span 60 Å or more. In its fixed potential we took the bands and their slopes at 162 k-points in r²SCAN. Our own script then continued each level linearly across its cell of that mesh, found the chemical potential at 300 K, and averaged the number of open channels over the electrons' energies. The bulk's values are calculated likewise, along the same direction. The nominal thickness is that of a layer that holds the conductor's atoms at the bulk's mean volume for an atom. The adsorption energy is over the bare film and half of a molecule of O2, at 0 K and with no zero-point energy, so a negative one binds. 1 fΩ m² is 10⁻¹⁵ Ω m², and one quantum is 77.5 µS.", "structure_found_by": "It's a flat cut through the crystal. It keeps r²SCAN's bulk lattice along its plane, in the shortest repeat. PBEsol relaxed all its atoms, both as cut and from a shaken start with no symmetry. The shaken one ended no lower, to within 6 meV, so r²SCAN then relaxed the other. Longer repeats and other packings weren't searched, so it needn't be the lowest form, and a real film might reconstruct or break up. One O atom in each repeat was then set on the upper face at 6 places in turn, and the whole film was shaken and relaxed in PBEsol. Those ended up to 0.64 eV apart, and r²SCAN relaxed the lowest, in any symmetry that it nearly had and that cost it no energy. Other coverages, other orders and starts beneath the face weren't tried. The cover has one atom in each repeat of the bare film, or 3.5 per nm². It's perfectly ordered, so it changes the bands but scatters nothing. Its atoms lie 5.1 Å apart, in rows that are 5.6 Å apart and run at 0° to [100] and 90° to [001]. r²SCAN's relaxation has 0.1 eV of smearing, and k-points that span 40 Å or more. With those it also tried a start with parallel moments and one with mixed signs. No moment of 0.1 μB stayed that lowers the cell by 3 meV, so the final runs start with no spin.", "tests": "Our sums gave free electrons' exact conductance within 1% in one, two and three dimensions, but they can miscount at a node or a small gap, usually upwards, unless the mesh there is very fine. Several metals' bulk conductances are within about 1% of those that a second code, our DFT code, gave by another method, and CoSi's and CuAl2's within 3%. A finer mesh moved most tested bulks' by at most about 1%. In seven films, of Cu, Ru, Mo, NiAl, MoP, CoSi and NbAs, a cutoff of 600 eV, 5 Å more vacuum, denser k-points or a finer mesh for the bands moved r²SCAN's conductance by at most 1.1%, its excess energy by 0.4% and its work function by 0.03 eV (0.7%). ", "lab_check": "The conductance hasn't been checked against measurements. The work functions missed our check, on 24 clean faces of ten elements, in films of 1.5 nm or more, against Derry, Kern and Worth's recommended values (as arXiv:1902.07811 quotes them). On average r²SCAN's were 0.28 eV (5.9%) off, PBEsol's 0.20 eV (4.2%) and RPBE's 0.41 eV (8.7%), mostly too low, where our mark was 5%. Their changes between faces were 38 to 43% off, against a mark of 35%, though about 89% had the right sign.", "results": {"r²SCAN": {"ballistic_conductance_along": {"[100]": {"in_quanta_of_2e2_over_h_per_nm_of_width": 3.37, "per_area_of_the_cross_section_per_fOhm_m2": 0.391, "the_bulk's_per_fOhm_m2": 0.647, "over_the_bulk's": 0.604, "over_the_bare_film's": 0.573, "quanta_with_the_chemical_potential_shifted_by_eV": {"-0.2": 3.17, "-0.1": 3.5, "+0.1": 3.3, "+0.2": 4.35}, "conductivity_over_the_bulk's_if_all_states_had_one_lifetime": 0.299}, "[001]": {"in_quanta_of_2e2_over_h_per_nm_of_width": 2.64, "per_area_of_the_cross_section_per_fOhm_m2": 0.306, "the_bulk's_per_fOhm_m2": 0.502, "over_the_bulk's": 0.609, "over_the_bare_film's": 0.626, "quanta_with_the_chemical_potential_shifted_by_eV": {"-0.2": 2.84, "-0.1": 2.95, "+0.1": 2.47, "+0.2": 3.38}, "conductivity_over_the_bulk's_if_all_states_had_one_lifetime": 0.275}}, "density_of_states_at_the_chemical_potential_per_eV_and_atom_of_the_conductor": 0.312, "the_bulk's_density_of_states": 0.248, "mean_of_the_two_faces'_work_functions_eV": 4.88, "adsorption_energy_eV_per_atom": -3.73}, "PBEsol": {"lengths_scaled_by": 0.9976, "ballistic_conductance_along": {"[100]": {"in_quanta_of_2e2_over_h_per_nm_of_width": 3.47, "per_area_of_the_cross_section_per_fOhm_m2": 0.404, "the_bulk's_per_fOhm_m2": 0.654, "over_the_bulk's": 0.617, "over_the_bare_film's": 0.586, "quanta_with_the_chemical_potential_shifted_by_eV": {"-0.2": 3.15, "-0.1": 3.62, "+0.1": 3.45, "+0.2": 4.48}, "conductivity_over_the_bulk's_if_all_states_had_one_lifetime": 0.304}, "[001]": {"in_quanta_of_2e2_over_h_per_nm_of_width": 2.76, "per_area_of_the_cross_section_per_fOhm_m2": 0.321, "the_bulk's_per_fOhm_m2": 0.511, "over_the_bulk's": 0.629, "over_the_bare_film's": 0.661, "quanta_with_the_chemical_potential_shifted_by_eV": {"-0.2": 2.89, "-0.1": 2.99, "+0.1": 2.61, "+0.2": 3.46}, "conductivity_over_the_bulk's_if_all_states_had_one_lifetime": 0.279}}, "density_of_states_at_the_chemical_potential_per_eV_and_atom_of_the_conductor": 0.336, "the_bulk's_density_of_states": 0.258, "mean_of_the_two_faces'_work_functions_eV": 4.88, "adsorption_energy_eV_per_atom": -3.62}, "RPBE": {"lengths_scaled_by": 1.0158, "ballistic_conductance_along": {"[100]": {"in_quanta_of_2e2_over_h_per_nm_of_width": 3.58, "per_area_of_the_cross_section_per_fOhm_m2": 0.409, "the_bulk's_per_fOhm_m2": 0.637, "over_the_bulk's": 0.642, "over_the_bare_film's": 0.627, "quanta_with_the_chemical_potential_shifted_by_eV": {"-0.2": 3.04, "-0.1": 3.61, "+0.1": 3.63, "+0.2": 4.65}, "conductivity_over_the_bulk's_if_all_states_had_one_lifetime": 0.314}, "[001]": {"in_quanta_of_2e2_over_h_per_nm_of_width": 2.83, "per_area_of_the_cross_section_per_fOhm_m2": 0.323, "the_bulk's_per_fOhm_m2": 0.49, "over_the_bulk's": 0.66, "over_the_bare_film's": 0.709, "quanta_with_the_chemical_potential_shifted_by_eV": {"-0.2": 2.96, "-0.1": 3.06, "+0.1": 2.77, "+0.2": 3.48}, "conductivity_over_the_bulk's_if_all_states_had_one_lifetime": 0.282}}, "density_of_states_at_the_chemical_potential_per_eV_and_atom_of_the_conductor": 0.37, "the_bulk's_density_of_states": 0.276, "mean_of_the_two_faces'_work_functions_eV": 4.7, "adsorption_energy_eV_per_atom": -3.26}}, "agreement_on_the_conductance_per_area": {"[100]": {"range_across_methods_as_percent_of_their_mean": 4, "it_is": "below the bulk's in every method"}, "[001]": {"range_across_methods_as_percent_of_their_mean": 5, "it_is": "below the bulk's in every method"}}, "inside_the_film": {"about": "In r²SCAN. The shares of the conductance along [100] weigh each state by its projections on the atoms' spheres, which favour d orbitals.", "layers": 4, "spacings_of_the_top_layers_in_the_bulk_and_here_A": [[1.669, 1.58], [1.669, 1.651], [1.669, 1.546]], "the_cover": {"atoms_per_nm2": 3.5, "height_over_the_conductor's_highest_atom_A": 0.94, "bonds_within_1.25_times_its_shortest_A": {"Si": [1.71, 1.72]}, "percent_of_the_conductance": 1.7}, "percent_of_the_conductance_by_layer_from_the_top": [["Ni2Si2", 23.4], ["Ni2Si2", 20.8], ["Ni2Si2", 24.0], ["Ni2Si2", 30.1]]}, "structure_in_r²SCAN": {"repeat_A": [[5.1166, 0.0, 0.0], [0.0, 5.5713, 0.0]], "currents'_directions": {"[100]": [1.0, 0.0, 0.0], "[001]": [0.0, -1.0, 0.0]}, "atoms_A": [["Si", 4.24, 0.233, 7.646], ["Si", 1.636, -3.292, 7.572], ["Ni", 5.045, -1.859, 7.794], ["Ni", 2.487, -1.177, 7.626], ["Si", 3.397, -2.43, 9.23], ["Si", 1.012, -0.54, 9.201], ["Ni", 2.616, 0.964, 9.175], ["Ni", 0.021, -3.988, 9.217], ["Si", 4.137, 0.256, 10.826], ["Si", 1.661, -3.354, 10.829], ["Ni", 5.07, -1.865, 10.667], ["Ni", 2.477, -1.233, 11.103], ["Si", 3.739, -2.402, 12.584], ["Si", 0.775, -0.586, 12.531], ["Ni", 2.656, 1.008, 12.407], ["Ni", 0.1, -4.043, 12.225], ["O", -0.206, 4.001, 13.523]]}, "run_times": ["r²SCAN relaxation of a bulk crystal, in VASP, 2 runs (8 atoms): 88 to 351 s each on 16 vCPUs (AMD EPYC).", "r²SCAN bands of a bulk crystal, in VASP (8 atoms): 718 s on 32 vCPUs (AMD EPYC).", "PBEsol relaxation of a bulk crystal, in VASP, which ended unfinished (8 atoms): 273 s on 16 vCPUs (AMD EPYC).", "PBEsol relaxation of a bulk crystal, in VASP (8 atoms): 122 s on 16 vCPUs (AMD EPYC).", "PBEsol bands of a bulk crystal, in VASP (8 atoms): 364 s on 32 vCPUs (AMD EPYC).", "RPBE relaxation of a bulk crystal, in VASP, which ended unfinished (8 atoms): 314 s on 16 vCPUs (AMD EPYC).", "RPBE relaxation of a bulk crystal, in VASP (8 atoms): 87 s on 16 vCPUs (AMD EPYC).", "RPBE bands of a bulk crystal, in VASP (8 atoms): 421 s on 32 vCPUs (AMD EPYC).", "PBEsol relaxation of a film, in VASP, 9 runs (16 to 17 atoms): 226 to 1,972 s each on 16 vCPUs (AMD EPYC, Intel Xeon).", "r²SCAN relaxation of a film, in VASP, 2 runs (16 to 17 atoms): 623 to 1,584 s each on 16 vCPUs (AMD EPYC, Intel Xeon).", "r²SCAN single point of a film, in VASP, 5 runs (16 to 17 atoms): 392 to 1,465 s each on 16 vCPUs (AMD EPYC).", "r²SCAN bands of a film, in VASP, 2 runs (16 to 17 atoms): 1,113 to 4,025 s each on 16 vCPUs (AMD EPYC).", "r²SCAN single point of a bulk crystal, in VASP (8 atoms): 231 s on 16 vCPUs (AMD EPYC).", "PBEsol bands of a film, in VASP, 2 runs (16 to 17 atoms): 551 to 1,502 s each on 16 vCPUs (AMD EPYC).", "PBEsol single point of a bulk crystal, in VASP (8 atoms): 307 s on 16 vCPUs (AMD EPYC).", "RPBE bands of a film, in VASP, 2 runs (16 to 17 atoms): 478 to 1,667 s each on 16 vCPUs (AMD EPYC).", "RPBE single point of a bulk crystal, in VASP (8 atoms): 152 s on 16 vCPUs (AMD EPYC).", "PBEsol relaxation of a film, in VASP, which ended unfinished, 5 runs (17 atoms): 1,918 to 2,395 s each on 16 vCPUs (AMD EPYC, Intel Xeon).", "r²SCAN relaxation of a molecule, in VASP, 2 runs (2 atoms): 24 to 63 s each on 16 vCPUs (AMD EPYC).", "r²SCAN single point of a molecule, in VASP (2 atoms): 34 s on 16 vCPUs (AMD EPYC).", "PBEsol single point of a film, in VASP (16 atoms): 180 s on 16 vCPUs (AMD EPYC).", "PBEsol relaxation of a molecule, in VASP, 2 runs (2 atoms): 14 to 30 s each on 16 vCPUs (AMD EPYC).", "PBEsol single point of a molecule, in VASP (2 atoms): 14 s on 16 vCPUs (AMD EPYC).", "RPBE single point of a film, in VASP (16 atoms): 179 s on 16 vCPUs (Intel Xeon).", "RPBE relaxation of a molecule, in VASP, 2 runs (2 atoms): 17 to 28 s each on 16 vCPUs (AMD EPYC).", "RPBE single point of a molecule, in VASP (2 atoms): 13 s on 16 vCPUs (AMD EPYC)."]}